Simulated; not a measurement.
{"formula": "CuBSe2", "space_group": "Pna2_1", "property": "point defect", "of": {"defect": "interstitial Cu"}, "method": {"name": "HSE06 supercell at one k-point, with the atoms held where r²SCAN left them after a search in PBEsol, and corrected for its size", "program": "VASP 6.6.1, with our DFT code for the band gap and the permittivities, and pydefect 0.10.1 for the correction"}, "notes": ["Charges from +3 to −3 were calculated, in a supercell of 64 atoms whose images lie 11.3 Å apart. There, at one mean-value k-point, away from Γ, VASP relaxed 14 defect structures with PBEsol, and then, with r²SCAN, the best at each charge that the defect held. A relaxation stops, often at its first step in the second functional, once it is predicted to gain under 4 meV more in the first or 8 meV in the second, and that gain is counted. One that runs out of steps may have up to 50 meV left. The size correction (after Kumagai and Oba) uses a static permittivity of 9.3 to 9.8 by axis.", "VASP then ran HSE06 on five of the defect's structures and on the perfect cell, with the atoms held. Those are the states that were stable in r²SCAN or might become so, with any other spin that lay lowest in PBEsol but that neither of the two could hold, and the hybrid hasn't tested any other charge. The valence-band top is the perfect cell's highest level, moved by r²SCAN's step from its k-point to the true top, and the gap of 2.6 eV is HSE06's by our DFT code.", "Where Cu has a partly filled d or f shell, its levels are less sure, since its structures and spins come from semilocal functionals, and a hybrid too can misplace such a shell.", "Each charge's spin was chosen at a k-point that splits degenerate levels, and in PBEsol unless another came close there, so a higher one may be the true one. Only its likeliest places were calculated, so a lower one may have been missed. Only the nearest neighbours are listed, so longer bonds may be left out.", "The remaining notes are on the crystal's structure and ground state.", "r²SCAN puts Cu's and Ag's filled d levels too high, so such a compound's gap is typically 0.6 to 1.1 eV too narrow, and can close."], "caution": "Some of these results are doubtful; see the notes after them.", "structure": {"cell": {"a": 6.137, "b": 7.381, "c": 5.986}, "sites": [["Cu", "4a", 0.0876, 0.1257, 0], ["B", "4a", 0.0647, 0.6266, 0.0084], ["Se", "4a", 0.0577, 0.6044, 0.6558], ["Se", "4a", 0.1072, 0.144, 0.607]], "relaxed_in": "r²SCAN", "starting_structure": "a calculated one from the Alexandria database"}, "values": {"host_band_gap_eV": 2.6, "stable_charges": null, "transition_levels": [{"charges": "+1/0", "above_valence_band_eV": 1.82, "below_conduction_band_eV": 0.79}, {"charges": "0/-2", "above_valence_band_eV": null, "below_conduction_band_eV": null}]}, "ground_state": {"method": "r²SCAN", "program": "our DFT code", "energy_above_hull_meV_per_atom": 44, "magnetic_order": "none"}, "notes_on_the_results": {"notes": ["At a charge of −1 it was run only without spin, between two states that have spin. So a lower state there may have been missed, and the level that skips it isn't settled.", "As the Fermi level rises through the gap, the defect's charge seems to go from +1 to 0, then −2. (+1/0) lies 1.82 eV above the valence-band top and 0.79 eV below the conduction-band bottom. (0/−2) isn't settled, and came out 2.30 eV above the valence-band top and 0.30 eV below the conduction-band bottom. It takes more than one electron at once, but there the charge −1 lies 0.03 eV higher, so near that a negative U isn't shown.", "Counting from the valence-band top, the study from r²SCAN's energies, in the same gap, has (+1/0) at 1.68 eV; (0/−2) at 2.17 eV.", "At a charge of +1, it has 1 B at 2.31 Å, 3 Cu at 2.39 to 2.66 Å and 4 Se at 2.41 to 2.72 Å. At a charge of 0, with one unpaired electron and 46% of the atoms' spin on one B, it has 1 B at 2.13 Å, 2 Se at 2.29 to 2.38 Å and 3 Cu at 2.44 to 2.65 Å. At a charge of −2, with one unpaired electron and 56% of the atoms' spin on one B and one Cu, it has 2 B at 1.96 to 2.06 Å, 1 Se at 2.21 Å and 2 Cu at 2.58 to 2.63 Å, and one B atom has moved 0.9 Å towards it.", "HSE06 often makes so wide a gap too narrow, by a few tenths of an eV or, in the widest, by over 2 eV, so levels may lie further from one edge or both than is given, and one just inside the true gap may be missed.", "Another form of this crystal is 2 meV per atom lower, so this one may be unstable to a distortion that this supercell can't hold."], "on_the_method": {"known_error": "This sort of defect wasn't checked systematically, but donors' levels deeper than 0.1 eV were 0.3 eV from measured ones on average, and anion vacancies' 0.5 eV."}}, "run_times": {"this_property": ["Our DFT code, r²SCAN single point (16 atoms, 36 k-points): 13 s on 4 vCPUs (AMD EPYC).", "Our DFT code, HSE06 single point with band energies (16 atoms, 32 k-points, bands at 4 k-points): 2.3 min on 16 vCPUs (AMD EPYC).", "Our DFT code, r²SCAN single point with band energies (16 atoms, 64 k-points, bands at 4 k-points): 21 s on 4 vCPUs (AMD EPYC).", "Our DFT code, r²SCAN DFPT Γ-point phonons, permittivity and Born charges with their ground state (16 atoms, 72 k-points, further k-points of its own for the field's response): 2.1 min on 16 vCPUs (AMD EPYC).", "pydefect, finite-size charge corrections, 20 runs: 2 to 3 s each on 4 vCPUs (AMD EPYC), summing to 42 s.", "Its runs, timed or not, include those on the perfect crystal, and the semilocal search for the defect's structures."]}}